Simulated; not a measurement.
{"formula": "AuSbS3", "space_group": "P2_1/c", "property": "spin–orbit splittings at the band edges", "method": {"name": "r²SCAN with spin–orbit coupling", "program": "dft", "known_error": "In our tests on 11 semiconductors with no atom heavier than tellurium, r²SCAN's split-off energies were typically 5% under the measured ones (in Carrier and Wei, arXiv:cond-mat/0403409), while its gaps are usually too narrow, and its spin splittings have had only one test against measurement (Sakano et al., arXiv:1205.3005)."}, "notes": ["The bands, and so the gap, were made self-consistent with spin–orbit coupling, with no atom moved.", "The crystal has an inversion, which with time reversal keeps every level twofold, so no band's spins are split.", "Coordinates of k are in the reciprocal axes of the conventional cell.", "The remaining notes are on the crystal's structure and ground state.", "Without spin–orbit coupling, a narrow gap in r²SCAN+rVV10 of a compound of Sb, Te, Hg or Tl can be too wide as well as too narrow."], "values": {"r²SCAN_gap_without_the_coupling_eV": 0.91, "r²SCAN_gap_with_the_coupling_eV": 0.92, "valence_top_at": "near k = (0, 0.33, 0)", "conduction_bottom_at": "near k = (0.17, 0, −0.31)", "valence_spin_splitting_meV": 0, "valence_spin_splitting_coefficient_α_eV_Å": 0, "conduction_spin_splitting_meV": 0, "conduction_spin_splitting_coefficient_α_eV_Å": 0}, "structure": {"cell": {"a": 8.609, "b": 6.119, "c": 11.309, "beta": 119.13}, "sites": [["Au", "4e", 0.0942, 0.229, 0.1038], ["Sb", "4e", 0.2785, 0.7225, 0.2757], ["S", "4e", 0.0126, 0.0321, 0.3298], ["S", "4e", 0.1989, 0.5964, 0.5476], ["S", "4e", 0.38, 0.1412, 0.7508]], "relaxed_in": "r²SCAN+rVV10", "starting_structure": "a calculated one from the Alexandria database"}, "ground_state": {"method": "r²SCAN+rVV10", "program": "dft", "energy_above_hull_meV_per_atom": 88, "magnetic_order": "none"}, "notes_on_the_results": {"notes": ["Without the coupling, neither edge is a threefold level that lies clear of the other bands, so no split-off energy is given."]}, "run_times": {"this_property": ["r²SCAN single point (20 atoms, 24 k-points): 12 s on 4 vCPUs (Intel Xeon).", "r²SCAN single point (20 atoms, 72 k-points): 9 s on 16 vCPUs (AMD EPYC).", "r²SCAN single point with band energies, 4 runs (20 atoms, 24 k-points): from 10 s (bands at 27 k-points) to 14 s (bands at 54 k-points) on 16 vCPUs (AMD EPYC), summing to 50 s.", "r²SCAN+SOC single point with band energies (20 atoms, 24 k-points, with a search for the band edges over many further k-points): 27 s on 16 vCPUs (AMD EPYC).", "Together these used 24 vCPU-minutes."]}}